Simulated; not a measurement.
{"formula": "Li2CdGeS4", "space_group": "Pmn2_1", "property": "a U for most anions' p and metals' d shells, and the gap", "method": {"name": "ACBN0, starting from the crystal as relaxed in r²SCAN", "program": "Octopus 16.4; Quantum ESPRESSO 7.5", "run_in": "PBEsol+U by ACBN0", "as_run": ["Octopus calculated a U, less its J, for each shell below, from its own orbitals and occupations by ACBN0, self-consistently in PBEsol, without spin or spin–orbit coupling and with no atom moved."], "by_quantity": ["band gap: PBEsol with ACBN0's U's"], "in_general": "ACBN0 gives most anions' p shells and most metals' filled or filling d shells a U, from their Hartree–Fock energy, self-consistently in PBEsol without spin–orbit coupling. Its orbitals aren't orthogonalised, which can change gaps by 1 eV. A magnet starts from its ground state's order, and its orbitals' states aren't searched. On 67 crystals, four magnetic, our tests missed measured gaps by 0.5 eV on average, and by up to 2.4. Octopus calculates the U's and the bands, and Quantum ESPRESSO checks the gap with the same U's. Our own scripts read the gaps from them."}, "notes": ["Octopus calculated a U, less its J, for each shell below, from its own orbitals and occupations by ACBN0, self-consistently in PBEsol, without spin or spin–orbit coupling and with no atom moved.", "The band edges were sought on the k-mesh, and at the ground state's own edges and nearest valleys."], "values": {"band_gap_by_ACBN0_in_eV": 3.44, "mean_U_of_the_most_electronegative_anion's_p_shell_by_ACBN0_in_eV": 4.8}, "structure": {"cell": {"a": 7.775, "b": 6.856, "c": 6.403}, "sites": [["Li", "4b", 0.2462, 0.1703, 0], ["Cd", "2a", 0, 0.3513, 0.4987], ["Ge", "2a", 0, 0.6738, 1.001], ["S", "2a", 0, 0.365, 0.8981], ["S", "2a", 0, 0.6926, 0.3473], ["S", "4b", 0.2289, 0.8319, 0.8797]], "relaxed_in": "r²SCAN", "starting_structure": "a measured one from the Crystallography Open Database"}, "notes_on_the_results": {"notes": ["Hubbard U: Cd 4d 6.87, Ge 3d 20.74, S1 3p 4.86, S2 3p 4.73 and S3 3p 4.82 eV. No other shell gets one. A state counts towards a U by its share on that shell, so the U is smaller, often by half, where the shell's band mixes with another.", "Band gap: those U's give 3.44 eV (Quantum ESPRESSO, which checks it, gives 3.48 eV). It is direct. In plain PBEsol, on the same structure, the gap is 2.25 eV."]}, "run_times": {"this_calculation": ["Octopus, PBEsol ACBN0 self-consistent DFT+U ground state with a second run without U (16 atoms, 16 k-points, 38×40×46 real-space grid): 17 min on 16 vCPUs (Intel Xeon)."]}}